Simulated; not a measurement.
{"formula": "Zn7GaAl4", "space_group": "P-3m1", "property": "Bader charges", "method": {"name": "r²SCAN, with Bader's analysis of the density", "program": "our DFT code", "known_error": "In our tests on over 100 crystals, our DFT code's and VASP's mean charges of an element differed by 0.01 e in the median, and by about 0.3 e at most, in perchlorates, where our DFT code's match a calculation with all the electrons."}, "notes": ["Sites are numbered by element in the order of the structure's list, and are given only where an element's atoms differ by 0.05 e or more.", "A Bader charge is not an oxidation state: in a salt it's usually smaller, and in an alloy it also counts how the atoms share the space.", "Our own script averages the atoms' charges, and gives any maximum of the density on a bond between two like atoms of a non-metal or metalloid to those atoms.", "Electrons between the atoms, as in an electride, count as an atom's unless the density has a maximum there."], "values": {"mean_charges_e": {"Zn": -0.28, "Ga": -0.07, "Al": 0.5}, "charges_of_unlike_sites_e": {"Zn1": -0.52, "Zn2": -0.24, "Zn3": -0.25, "Zn4": -0.21}, "mean_basin_volumes_Å3": {"Zn": 15.9, "Ga": 16.5, "Al": 13.6}}, "structure": {"cell": {"a": 2.837, "c": 26.176}, "sites": [["Zn", "1a", 0, 0, 0], ["Zn", "2c", 0, 0, 0.2473], ["Zn", "2d", "1/3", "2/3", 0.1667], ["Zn", "2d", "1/3", "2/3", 0.4144], ["Ga", "1b", 0, 0, 0.5], ["Al", "2d", "1/3", "2/3", 0.669], ["Al", "2d", "1/3", "2/3", 0.9167]], "relaxed_in": "r²SCAN", "starting_structure": "a calculated one from the Alexandria database"}, "ground_state": {"method": "r²SCAN", "program": "our DFT code", "energy_above_hull_meV_per_atom": 37, "magnetic_order": "none"}, "run_times": {"this_property": ["Our DFT code, r²SCAN single point with Bader charges (12 atoms, 648 k-points): 33 s on 4 vCPUs (AMD EPYC)."]}}